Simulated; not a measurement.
{"formula": "SrBiIn2O6", "space_group": "R3", "property": "relaxed structure and formation energy", "method": {"name": "r²SCAN", "program": "dft", "known_error": "On oxides and halides in our tests, it missed measured formation enthalpies by 0.07 eV per atom and volumes by 1% on average. Its competing phases and elements may have used any of our builds. Put on one zero, their energies agreed within 0.13 meV per atom in nine of ten, but about one magnetic run in fifty ended in another state."}, "notes": ["A learned potential took the relaxation's first steps, and DFT finished it. No distortion of lower symmetry was looked for, except any that an order of spins or orbitals brings, so the crystal may be unstable against one.", "The values with spin–orbit coupling rest on a further run, with no atom moved and the spins started along c. All the others leave it out. In our tests on four compounds of Pb, formation energies lay 0.12 eV per atom below measured enthalpies on average without the coupling, and 0.03 below with it.", "The hull is built from a list of measured and predicted phases of these elements, in the same method. Most of those were relaxed by a learned potential and then loosely by DFT, which in a few left the potential's cell as it was.", "Without spin–orbit coupling, which lowers free atoms of Tl, Pb, Bi and Po, the cohesive energy is too high.", "A label such as In1 counts that element's sites, in the structure's order.", "Our list of phases has no other structure of this formula, so none was compared.", "Its gap is called direct or indirect in the zone of the magnetic cell, which is twice as large as the crystal's primitive cell and folds its bands.", "The gap of an oxide of Zn, Cd, In or tetravalent Sn in r²SCAN is often half the real one.", "r²SCAN can choose the wrong magnetic order, or give one to a crystal that really has none."], "caution": "Some of these results are doubtful; see the notes after them.", "values": {"formation_energy_eV_per_atom": -1.857, "energy_above_hull_meV_per_atom": 75, "cohesive_energy_eV_per_atom": 4.45, "band_gap_eV": 0.38, "gap_is_direct": false, "least_direct_gap_eV": 0.61, "density_g_per_cm3": 7.24, "volume_Å3_per_atom": 14.28, "magnetic_order": "antiferromagnetic", "kind_of_order_is_decided_in_this_method": true, "net_moment_μB_per_formula_unit": 0.0, "formation_energy_with_spin_orbit_eV_per_atom": -1.809, "band_gap_with_spin_orbit_eV": 0.38, "dimensions_of_bonding": 3, "is_polar": true, "nearest_neighbours_Å": {"In–O": 2.13, "Bi–O": 2.24, "Sr–O": 2.45}, "neighbours": {"Sr": "6 O (3 at 2.45 and 3 at 2.68 Å) [6 more O at 3.45 to 3.46 Å]", "Bi": "6 O (3 at 2.24 and 3 at 2.30 Å)", "In1": "6 O (3 at 2.14 and 3 at 2.24 Å) [InO₆ octahedron, angles 76 to 99°]", "In2": "6 O (3 at 2.13 and 3 at 2.23 Å) [InO₆ octahedron, angles 81 to 101°]", "O1": "2 In at 2.14 and 2.23 Å, 1 Bi at 2.30 Å and 1 Sr at 2.68 Å", "O2": "2 In at 2.13 and 2.24 Å, 1 Bi at 2.24 Å and 1 Sr at 2.45 Å"}, "shortest_distances_of_other_pairs_Å": {"Bi–In": 3.15, "Sr–In": 3.4, "Sr–Bi": 3.97}, "lowest_mixture_of_other_formulas": [{"formula": "Sr2BiInO6", "space_group": "P2_1/c", "share_of_atoms": 0.5, "formation_energy_eV_per_atom": -2.155, "structure_is_from": "Alexandria"}, {"formula": "In2O3", "space_group": "Ia-3", "share_of_atoms": 0.375, "formation_energy_eV_per_atom": -1.851, "structure_is_from": "the Materials Project"}, {"formula": "Bi2O3", "space_group": "P2_1/c", "share_of_atoms": 0.125, "formation_energy_eV_per_atom": -1.284, "structure_is_from": "the Materials Project"}], "energy_above_that_mixture_meV_per_atom": 75}, "structure": {"cell": {"a": 5.788, "c": 14.761}, "sites": [["Sr", "3a", 0, 0, 0], ["Bi", "3a", 0, 0, 0.4784], ["In", "3a", 0, 0, 0.2648], ["In", "3a", 0, 0, 0.7698], ["O", "9b", 0.014, 0.382, 0.5294], ["O", "9b", 0.0331, 0.605, 0.0382]], "relaxed_in": "r²SCAN", "before_relaxation": {"source": "a calculated one from the Alexandria database", "space_group": "R3", "cell": {"a": 5.85, "c": 15.06}, "sites": [["Sr", "3a", 0, 0, 0], ["Bi", "3a", 0, 0, 0.4795], ["In", "3a", 0, 0, 0.2671], ["In", "3a", 0, 0, 0.7724], ["O", "9b", 0.0159, 0.3792, 0.533], ["O", "9b", 0.0326, 0.6081, 0.0408]]}}, "notes_on_the_results": {"notes": ["Through its 6 O, Sr shares a face with 1 In, edges with 3 In, and corners with 6 Bi and 3 In. Through its 6 O, Bi shares a face with 1 In, edges with 3 In, and corners with 6 Sr and 3 In. Through its 6 O, In1 shares a face with 1 Bi, edges with 3 Sr, and corners with 3 Bi and 6 In (In–O–In 140 to 147°). Through its 6 O, In2 shares a face with 1 Sr, edges with 3 Bi, and corners with 3 Sr and 6 In (In–O–In 140 to 147°).", "The formation energy is relative to fcc Sr (ferromagnetic in r²SCAN, unlike the real metal; the moments lower that metal by about 8 meV per Sr atom), rhombohedral Bi, tetragonal In and O₂ molecules.", "Spin–orbit coupling changes the gap by at most a third, and on average narrows the direct gaps by under a third of the least one, so the bands are taken not to be inverted by it.", "By the formula's charges, its Bi has a partly filled s shell, so in the real crystal those ions may split into two valences, and have no moments. In our tests the lowest forms of BaBiO₃, SrBiO₃ and BiO₂ had two Bi sites and no moments."]}, "run_times": {"relaxation_and_ground_state": ["The learned potential PET-MAD, first guess at the structure, which DFT may not use (10 atoms): 10 s on 4 vCPUs (AMD EPYC).", "r²SCAN single point, 4 runs (10 atoms): from 6 s (5×5×5 k-mesh, light settings) to 13 s (4×4×4 k-mesh, spin-polarised) on 4 vCPUs (AMD EPYC), summing to 40 s.", "r²SCAN single point, 8 runs (spin-polarised): from 8 s (20 atoms, 64 k-points, light settings) to 64 s (20 atoms, 392 k-points) on 16 vCPUs (AMD EPYC), summing to 2.8 min.", "r²SCAN relaxation (10 atoms, 320 k-points, spin-polarised, 6 steps): 20 s on 16 vCPUs (AMD EPYC).", "r²SCAN single point with band energies, 4 runs (20 atoms, spin-polarised): from 17 s (48 k-points, bands at 13 k-points) to 2.0 min (392 k-points, bands at 243 k-points) on 16 vCPUs (AMD EPYC), summing to 4.8 min.", "r²SCAN+SOC single point with band energies, 2 runs (20 atoms, 48 k-points): 38 s (bands at 13 k-points) and 46 s (with a search for the band edges over many further k-points) on 16 vCPUs (AMD EPYC).", "Together these used 2.5 vCPU-hours."]}}